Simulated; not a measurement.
{"formula": "La2Ti2SiO9", "space_group": "C2/m", "property": "dielectric response", "method": {"name": "r²SCAN perturbation theory, at 0 K", "program": "dft", "known_error": "In our tests against measurements, in r²SCAN, electronic permittivities under 5, in transition metals' compounds, were typically 10% off (4 crystals), and static ones from 20 to 40 were 16% off (20, mostly measured at room temperature)."}, "notes": ["The indices and the reflectance, at normal incidence, hold well below the gap and above the vibrations, and the polarisability is by Clausius and Mossotti's relation. A single permittivity is a mean over directions, and the single index and the reflectance follow from the mean electronic permittivity. The principal indices are listed lowest first, and the birefringence is their spread.", "Tensors have x along a and y in the plane of a and b, and a Born tensor is that of the atom at its site's listed position, with a row for each direction of the field. An element's sites are numbered in the structure's order.", "The listed frequencies are harmonic, at Γ and transverse, with each degenerate set given once. Stability away from Γ wasn't calculated.", "The remaining notes are on the crystal's structure and ground state.", "In a wide-gap oxide of Ti, V, Nb, Ta, Mo or W, the gap in r²SCAN is typically 0 to 15% below the measured edge of absorption, by our tests."], "caution": "Some of these results are doubtful; see the notes after them.", "values": {"static_permittivity": 31.9, "electronic_permittivity": 4.54, "ionic_permittivity": 27.3, "refractive_index": 2.13, "principal_refractive_indices": [2.051, 2.154, 2.186], "birefringence": 0.135, "reflectance_below_the_gap": 0.131, "electronic_polarisability_Å3_per_formula_unit": 22.6, "static_permittivity_tensor": [[27.7, 0, -1.4], [0, 40.3, 0], [-1.4, 0, 27.7]], "electronic_permittivity_tensor": [[4.62, 0, 0.08], [0, 4.78, 0], [0.08, 0, 4.22]], "born_charges_e": [{"site": "La1", "mean": 4.33, "tensor": [[4.26, 0, 0.44], [0, 4.46, 0], [0.16, 0, 4.28]]}, {"site": "La2", "mean": 4.41, "tensor": [[5.21, 0, 0.12], [0, 4.03, 0], [0.32, 0, 3.99]]}, {"site": "Ti1", "mean": 5.2, "tensor": [[4.64, 0, -0.01], [0, 6.93, 0], [-0.12, 0, 4.02]]}, {"site": "Ti2", "mean": 5.24, "tensor": [[5.54, 0, 0.27], [0, 5.04, 0], [0.31, 0, 5.14]]}, {"site": "Si", "mean": 3.64, "tensor": [[3.91, 0, 0.04], [0, 3.41, 0], [0.1, 0, 3.6]]}, {"site": "O1", "mean": -2.78, "tensor": [[-3.39, 0, -0.06], [0, -3.1, 0], [0.06, 0, -1.85]]}, {"site": "O2", "mean": -2.4, "tensor": [[-1.51, 0, 0.22], [0, -3.59, 0], [0.2, 0, -2.08]]}, {"site": "O3", "mean": -2.36, "tensor": [[-3.18, 0, -1.21], [0, -1.57, 0], [-1.1, 0, -2.35]]}, {"site": "O4", "mean": -2.3, "tensor": [[-2.24, 0, 0.41], [0, -1.72, 0], [0.33, 0, -2.93]]}, {"site": "O5", "mean": -2.93, "tensor": [[-1.08, 0, -0.18], [0, -3.18, 0], [-0.21, 0, -4.54]]}, {"site": "O6", "mean": -2.32, "tensor": [[-3.06, -0.47, -0.05], [-0.46, -2.15, 0.13], [0.01, 0.2, -1.74]]}, {"site": "O7", "mean": -2.71, "tensor": [[-3.02, 0.99, 0.03], [1.22, -3.21, -0.17], [-0.03, -0.06, -1.9]]}], "infrared_active_frequencies_cm-1": [71, 81, 85, 100, 114, 133, 151, 175, 186, 198, 201, 238, 239, 258, 262, 304, 314, 332, 339, 341, 367, 391, 391, 412, 424, 462, 486, 488, 502, 536, 547, 560, 627, 642, 696, 839, 884, 950, 1041], "permittivity_that_each_adds": [3.59, 2.54, 0.38, 2.65, 1.65, 0.33, 4.43, 1.89, 0.96, 0.67, 0.49, 0.82, 0.61, 0.5, 0.08, 0.25, 0.0, 0.02, 0.78, 0.92, 0.58, 0.12, 0.23, 0.05, 0.73, 0.04, 0.1, 0.68, 0.16, 0.17, 0.03, 0.33, 0.02, 0.08, 0.12, 0.11, 0.07, 0.04, 0.1], "other_optical_frequencies_cm-1": [24, 79, 88, 104, 111, 112, 138, 140, 156, 163, 183, 186, 234, 255, 263, 264, 273, 293, 297, 325, 335, 336, 366, 379, 413, 438, 448, 461, 466, 478, 521, 521, 532, 557, 597, 631, 709, 744, 841, 896, 954, 1016], "highest_polar_longitudinal_frequency_cm-1": 1090}, "measured": ["Measured: static permittivity 28 (powder, microwave dielectric measurement at 5 GHz)."], "structure": {"cell": {"a": 17.025, "b": 5.744, "c": 7.66, "beta": 111.09}, "sites": [["La", "4i", 0.1057, 0, 0.6947], ["La", "4i", 0.2114, 0, 0.3042], ["Ti", "4g", 0, 0.2412, 0], ["Ti", "4i", 0.4187, 0, 0.5523], ["Si", "4i", 0.3382, 0, 0.0208], ["O", "4h", 0, 0.2783, 0.5], ["O", "4i", 0.0242, 0, 0.1779], ["O", "4i", 0.2451, 0, 0.8695], ["O", "4i", 0.3463, 0, 0.2368], ["O", "4i", 0.4726, 0, 0.814], ["O", "8j", 0.1169, 0.2576, 0.0126], ["O", "8j", 0.1605, 0.2604, 0.4819]], "relaxed_in": "r²SCAN", "starting_structure": "a measured one from the Crystallography Open Database"}, "ground_state": {"method": "r²SCAN", "program": "dft", "energy_above_hull_meV_per_atom": 0, "magnetic_order": "none"}, "notes_on_the_results": {"notes": ["The k-mesh may be coarse for the vibrations. It wasn't refined further, since a small error in their forces would change the static permittivity by under 4%.", "Of the 27.3 that the ions add to the mean permittivity, 4.43 comes from the vibration at 151 cm⁻¹ (kinetic energy 61% Ti and 34% O), 3.59 from that at 71 cm⁻¹ (65% O and 28% La) and 2.65 from that at 100 cm⁻¹ (73% La, 12% Ti and 11% O). The polar vibrations' mean frequency, weighted by what each adds and taken over inverse squares, is 119 cm⁻¹.", "The lowest optical vibration's kinetic energy is 41% La, 38% O and 22% Ti, and the highest one's 63% O and 36% Si.", "The structure's symmetry forbids piezoelectricity."]}, "run_times": {"this_property": ["r²SCAN DFPT Γ-point phonons, permittivity and Born charges with their ground state (28 atoms, 36 k-points, further k-points of its own for the field's response): 93 s on 16 vCPUs (AMD EPYC)."]}}